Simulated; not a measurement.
{"formula": "YAuGa", "space_group": "Pnma", "property": "Mössbauer parameters", "of": {"nucleus": "197Au"}, "method": {"name": "r²SCAN", "program": "dft", "known_error": "Those of linear gold(I) were 11 to 38% too small, and those of square-planar gold(III) up to 1.9 mm/s off, most of all where the measured one is near zero."}, "notes": ["Spin–orbit coupling is left out, which can move the gradients at and beside Au. In our tests it moved some heavy elements' by next to nothing, and Bi's in Bi₂Se₃ by over half.", "The line was fitted to shifts from −1.47 to +2.45 mm/s, so one outside that range may be further off."], "caution": "The crystal's structure or ground state is in some doubt; see the notes after the results.", "values": {"sites": {"Au": {"isomer_shift_mm_per_s": null, "quadrupole_splitting_mm_per_s": 2.09, "Vzz_1e21_V_per_m2": 19.6, "asymmetry": 0.15, "Vzz_axis": "along a"}}}, "structure": {"cell": {"a": 7.14, "b": 4.472, "c": 7.723}, "sites": [["Y", "4c", 0.002, 0.25, 0.2144], ["Au", "4c", 0.2873, 0.25, 0.9156], ["Ga", "4c", 0.1968, 0.25, 0.5854]], "relaxed_in": "r²SCAN", "starting_structure": "a calculated one from the Open Quantum Materials Database"}, "ground_state": {"method": "r²SCAN", "program": "dft", "energy_above_hull_meV_per_atom": 11, "magnetic_order": "none"}, "notes_on_the_results": {"notes": ["The parameters are for atoms at rest. Velocities are for the γ ray of 77.3 keV. The splitting has the sign of eQVzz, for the ground level's tabulated quadrupole moment Q of +547 mb (Stone, IAEA, INDC(NDS)-0833, 2021).", "At Au the isomer shift comes out as +4.47 mm/s.", "By Löwdin's projections in the DFT code, Au's d orbitals hold 9.51 electrons, and dxy + dx²−y² − (dxz + dyz)/2 − dz² is −0.04, with z along the axis of Vzz. These counts move charge from anions to cations, so they compare only between sites with like neighbours, and to about 0.03 electron. A positive imbalance makes Vzz more positive, but uneven p orbitals, which aren't counted, often outweigh it.", "The isomer shift is against a source in Pt, from the density at the nucleus by a straight line that is fitted to the measured shifts of 12 sites. It misses those by nearly a fifth of their range, so the shift isn't given as a value.", "The remaining notes are on the crystal's structure and ground state.", "The crystal lies 11 meV per atom above another structure of this formula, one built by analogy with a form of CeAgGa, in space group Imm2."]}, "run_times": {"this_property": ["r²SCAN single point with electric field gradients (12 atoms, 770 k-points): 31 s on 4 vCPUs (Intel Xeon).", "r²SCAN single point with electric field gradients on a coarser k-mesh as a check (12 atoms, 360 k-points): 55 s on 4 vCPUs (Intel Xeon).", "r²SCAN single point (12 atoms, 360 k-points): 22 s on 16 vCPUs (Intel Xeon).", "Together these used 12 vCPU-minutes."]}}